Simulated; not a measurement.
{"formula": "Ba4PSe2Cl", "space_group": "P2/m", "property": "spin–orbit splittings at the band edges", "method": {"name": "r²SCAN with spin–orbit coupling", "program": "dft", "known_error": "In our tests on 11 semiconductors with no atom heavier than tellurium, r²SCAN's split-off energies were typically 5% under the measured ones (in Carrier and Wei, arXiv:cond-mat/0403409), while its gaps are usually too narrow, and its spin splittings have had only one test against measurement (Sakano et al., arXiv:1205.3005)."}, "notes": ["The bands, and so the gap, were made self-consistent with spin–orbit coupling, with no atom moved.", "The crystal has an inversion, which with time reversal keeps every level twofold, so no band's spins are split."], "caution": "The crystal's structure or ground state is in some doubt; see the notes after the results.", "values": {"r²SCAN_gap_without_the_coupling_eV": 0.84, "r²SCAN_gap_with_the_coupling_eV": 0.81, "valence_top_at": "Γ", "conduction_bottom_at": "Γ", "valence_spin_splitting_meV": 0, "valence_spin_splitting_coefficient_α_eV_Å": 0, "conduction_spin_splitting_meV": 0, "conduction_spin_splitting_coefficient_α_eV_Å": 0}, "structure": {"cell": {"a": 8.018, "b": 4.658, "c": 7.996, "beta": 109}, "sites": [["Ba", "2m", 0.2517, 0, 0.7644], ["Ba", "2n", 0.2425, 0.5, 0.2392], ["P", "1a", 0, 0, 0], ["Se", "1e", 0.5, 0.5, 0], ["Se", "1g", 0.5, 0, 0.5], ["Cl", "1f", 0, 0.5, 0.5]], "relaxed_in": "r²SCAN+rVV10", "starting_structure": "a calculated one from the Alexandria database"}, "ground_state": {"method": "r²SCAN+rVV10", "program": "dft", "energy_above_hull_meV_per_atom": 25, "magnetic_order": "none"}, "notes_on_the_results": {"notes": ["Without the coupling, neither edge is a threefold level that lies clear of the other bands, so no split-off energy is given.", "The remaining notes are on the crystal's structure and ground state.", "At its size, the gap in r²SCAN+rVV10 is typically 20 to 40% too narrow, by our tests, and can be under half the real one."]}, "run_times": {"this_property": ["r²SCAN single point, 2 runs (8 atoms): 7 s (32 k-points) and 23 s (128 k-points) on 4 vCPUs (Intel Xeon).", "r²SCAN single point with band energies (8 atoms, 80 k-points, bands at 137 k-points): 12 s on 16 vCPUs (Intel Xeon).", "r²SCAN single point with band energies (8 atoms, 80 k-points, bands at 5 k-points): 17 s on 4 vCPUs (Intel Xeon).", "r²SCAN+SOC single point with band energies (8 atoms, 54 k-points, with a search for the band edges over many further k-points): 16 s on 16 vCPUs (Intel Xeon).", "Together these used 11 vCPU-minutes."]}}